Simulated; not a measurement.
{"material": "amorphous SiO₂/largely crystalline HfO₂ with an oxide layer of 50% Ca and 50% Ta", "family": "dipole layers between amorphous silica and largely crystalline hafnia", "design": {"dopant": "Ta", "codopant": "Ca", "share": 50}, "added_cations_1e14_per_cm2": {"Ca": 3.63, "Ta": 3.63}, "method": "Learned potentials made this structure. NEP89 quenched the two films, and PET-MAD relaxed them, and then, with every mass set to 25 u, melted the middle of the stack at 5000 K, held it at 3200 K for 4.5 ps, cooled it to 1400 K in 9 ps and then to 100 K, and relaxed it. r²SCAN at 500 eV (PAW, Γ point, dipole correction) then relaxed it for up to 12 steps, towards 0.12 eV/Å. Atoms tagged 0 stayed where the potentials put them, and those tagged 2 moved as one body. The undoped stacks' and crystalline oxides' values were calculated beforehand in the DFT code, with the same PAW files. A threshold shift is the vacuum step of a blank, which is the same stack with a layer of HfO₂, less this stack's.", "check_against_measurements": "This method missed its check: for six elements, differences between mean shifts were 0.32 V off, where 0.25 was allowed and predicting no change gives 0.44. That supports a large change's direction, and not its size. The other quantities are unchecked. No measured shift was compared for Ca.", "limits": "There is no silicon channel, gate metal or fixed charge, and the layer was put at the interface by hand. The potentials have no explicit long-range electrostatics. PET-MAD's energies favour large dipoles more than r²SCAN's do, so it probably exaggerates differences between layers. The slab's free faces can set its gap. The melt's height is fixed by an assumed volume for each oxide, which the added thickness mostly repeats.", "note": "This is one small glass. Its step scatters from glass to glass by 0.6 to 1.2 V, depending on the layer, so only the mean of many is a prediction. A state's shares are as the DFT code divides it among the atoms, and another division would give other shares.", "zero_of_the_shifts": "The blank only adds HfO₂ to HfO₂, which should shift nothing, yet its vacuum step lies 0.26 ± 0.05 V from that of the stack with no layer, for an unknown cause. So the zero of these shifts is unsure by about that much, and those from the blank were mostly more negative than the measured ones.", "threshold_shift_of_all_cells_V": {"mean": -0.554, "standard_error": 0.076, "cells": 128, "mean_from_the_stack_with_no_layer": -0.289}, "r2SCAN": {"vacuum_step_hafnia_less_silica_eV": -2.485, "slab_gap_eV": 3.107, "highest_filled_state_shares": {"O": 0.95, "Si": 0.05, "Hf": 0.0, "Ca": 0.01, "Ta": 0.0}, "lowest_empty_state_shares": {"O": 0.39, "Si": 0.0, "Hf": 0.5, "Ca": 0.0, "Ta": 0.11}, "threshold_shift_V": 1.43, "largest_force_left_eV_per_angstrom": 0.103, "dopants": {"Ca": {"effective_coordination_number": 4.48, "oxygen_bond_angstrom": 2.309, "share_of_its_oxygens_on_Si": 0.28, "share_of_its_oxygens_on_Hf": 0.67}, "Ta": {"effective_coordination_number": 4.61, "oxygen_bond_angstrom": 1.92, "share_of_its_oxygens_on_Si": 0.11, "share_of_its_oxygens_on_Hf": 0.68}}, "Si_O_Si_bridges": 45, "oxygens_on_one_Si": 6, "O_O_bonds": 0}, "structure_from_the_learned_potentials": {"cell_angstrom": [10.5, 10.5, 29.0], "elements": "O Si O O O Si Si Si Si O O Si O O Si O O Si O O O Si O O O O O Si Si Si O O O O O Si O Si O Si O O O Si Si O O O Si Si O O Si O Si O O O O O O Si O O Si O O O O O O Si Hf O O Hf O Hf O Hf O O Hf O Hf O O O O O Hf Hf Hf O O Hf O O O Hf O Hf O Hf O O O O Hf Hf Hf Hf O Hf O O O Hf O O O O O Hf O Hf O O O O Hf O O O O Hf O O O O O Hf O O Ca Ca Ta O O O Ta O O O O Ca O O O Ta O O O Ta Ca O", "tags": "0001011010000111101011011110001101000101110000011001111010000110010101112222112111222211111122212211222211112211122221122121221111122111212222111111111111111111111111", "positions_angstrom": [[9.705, 2.914, 5.213], [5.353, 4.503, 6.624], [2.316, 9.972, 5.738], [6.175, 3.613, 10.523], [0.91, 6.389, 7.553], [6.716, 7.922, 13.101], [4.99, 10.178, 11.605], [0.956, 6.766, 5.954], [1.539, 7.135, 11.607], [6.154, 0.969, 7.819], [7.594, 1.298, 5.651], [10.492, 2.656, 8.363], [0.578, 3.699, 7.268], [7.51, 8.76, 10.059], [4.974, 2.566, 10.865], [1.57, 7.261, 9.986], [1.848, 10.248, 10.371], [9.18, 1.547, 5.989], [5.131, 10.004, 10.002], [6.654, 5.392, 6.244], [1.14, 3.706, 11.634], [2.006, 10.111, 11.968], [1.204, 1.643, 8.741], [1.129, 0.599, 12.976], [7.955, 7.109, 12.392], [5.632, 1.282, 11.748], [9.116, 4.652, 11.895], [7.882, 5.614, 7.25], [3.874, 9.891, 6.274], [2.011, 6.292, 8.739], [0.086, 6.753, 12.198], [6.405, 6.255, 9.909], [5.508, 2.968, 6.107], [2.581, 5.878, 11.962], [10.183, 0.298, 5.64], [0.75, 9.684, 6.203], [4.953, 0.424, 5.571], [7.67, 7.316, 9.51], [9.308, 1.839, 7.588], [2.477, 4.457, 11.106], [9.853, 0.112, 9.958], [3.757, 3.498, 11.476], [0.666, 5.363, 5.131], [6.073, 1.426, 6.253], [3.725, 6.947, 6.436], [9.153, 5.271, 6.405], [5.13, 4.514, 8.245], [2.305, 4.86, 9.524], [10.058, 3.451, 11.333], [10.303, 4.247, 5.946], [4.221, 5.457, 5.979], [9.89, 3.293, 9.737], [0.737, 0.118, 9.21], [9.185, 0.088, 13.764], [6.326, 4.735, 9.346], [3.804, 10.355, 7.838], [9.621, 2.123, 12.187], [2.442, 7.147, 5.5], [4.506, 8.368, 6.199], [0.769, 9.697, 7.836], [0.193, 8.203, 5.737], [9.138, 6.27, 11.671], [5.586, 8.759, 12.189], [7.91, 7.113, 7.9], [4.909, 0.551, 8.788], [1.874, 8.529, 12.336], [7.689, 4.542, 8.471], [4.386, 1.909, 9.514], [3.37, 6.848, 8.033], [3.552, 10.46, 12.252], [9.02, 6.571, 10.107], [10.208, 1.295, 13.486], [0.995, 6.566, 23.43], [0.987, 2.564, 21.862], [0.995, 5.089, 22.047], [4.493, 1.312, 23.443], [8.649, 7.906, 15.681], [2.616, 9.999, 18.475], [2.745, 5.415, 23.863], [0.87, 2.476, 19.734], [6.462, 1.252, 19.464], [7.759, 6.458, 17.927], [6.242, 3.975, 22.336], [6.245, 0.163, 23.869], [0.991, 1.308, 23.442], [7.991, 10.342, 22.048], [7.353, 0.804, 16.168], [1.458, 6.038, 18.78], [2.74, 8.607, 20.141], [2.717, 3.536, 20.161], [6.095, 5.09, 18.478], [4.61, 2.37, 19.737], [7.993, 6.564, 23.433], [4.49, 7.812, 21.855], [0.993, 10.344, 22.041], [7.502, 6.299, 15.858], [2.742, 2.605, 23.817], [7.988, 2.565, 21.857], [4.948, 1.03, 17.359], [9.875, 10.386, 18.418], [6.246, 7.855, 23.81], [7.992, 1.313, 23.441], [4.494, 10.34, 22.054], [2.743, 3.973, 22.341], [9.785, 3.744, 20.098], [4.443, 8.947, 18.091], [1.195, 0.968, 18.359], [0.887, 8.907, 18.307], [6.243, 9.227, 22.338], [9.742, 9.229, 22.327], [6.264, 10.137, 18.208], [8.368, 2.752, 16.152], [9.711, 1.168, 20.073], [4.494, 6.56, 23.438], [2.737, 7.858, 23.808], [9.735, 2.609, 23.819], [7.989, 7.815, 21.848], [0.768, 7.589, 19.812], [9.712, 9.002, 20.215], [9.744, 5.42, 23.861], [4.492, 5.088, 22.048], [4.871, 0.207, 14.662], [9.743, 7.86, 23.798], [4.62, 7.694, 19.797], [4.49, 2.561, 21.858], [2.742, 9.226, 22.333], [6.314, 6.52, 19.972], [1.206, 3.513, 17.952], [9.591, 6.504, 19.813], [6.189, 9.06, 20.063], [8.013, 7.683, 19.649], [9.744, 0.165, 23.858], [6.243, 5.413, 23.861], [8.096, 9.327, 18.292], [7.578, 3.695, 18.009], [8.112, 2.486, 19.636], [2.738, 0.163, 23.862], [3.407, 0.824, 19.722], [7.992, 5.092, 22.045], [0.995, 7.814, 21.844], [6.24, 2.606, 23.812], [9.741, 3.977, 22.342], [6.252, 3.733, 20.215], [2.725, 5.225, 16.382], [4.263, 5.675, 14.837], [9.792, 5.079, 18.102], [4.38, 9.284, 15.854], [5.746, 5.587, 16.558], [9.15, 1.879, 17.829], [7.297, 9.237, 13.796], [8.311, 9.745, 15.392], [3.791, 7.852, 15.005], [6.242, 6.787, 14.171], [6.257, 9.033, 16.367], [9.871, 10.266, 16.362], [1.536, 1.775, 16.162], [8.766, 4.741, 15.884], [4.455, 3.632, 18.17], [10.165, 2.227, 14.844], [2.732, 4.766, 18.095], [2.768, 10.184, 16.466], [3.575, 2.658, 15.388], [6.535, 3.045, 15.264], [5.152, 1.816, 15.651], [8.262, 10.373, 11.271], [4.108, 6.043, 18.858]]}, "structure_after_r2SCAN": {"cell_angstrom": [10.5, 10.5, 29.0], "elements": "O Si O O O Si Si Si Si O O Si O O Si O O Si O O O Si O O O O O Si Si Si O O O O O Si O Si O Si O O O Si Si O O O Si Si O O Si O Si O O O O O O Si O O Si O O O O O O Si Hf O O Hf O Hf O Hf O O Hf O Hf O O O O O Hf Hf Hf O O Hf O O O Hf O Hf O Hf O O O O Hf Hf Hf Hf O Hf O O O Hf O O O O O Hf O Hf O O O O Hf O O O O Hf O O O O O Hf O O Ca Ca Ta O O O Ta O O O O Ca O O O Ta O O O Ta Ca O", "tags": "0001011010000111101011011110001101000101110000011001111010000110010101112222112111222211111122212211222211112211122221122121221111122111212222111111111111111111111111", "positions_angstrom": [[9.705, 2.914, 5.213], [5.353, 4.503, 6.624], [2.316, 9.972, 5.738], [6.2, 3.607, 10.507], [0.91, 6.389, 7.553], [6.841, 7.959, 12.86], [5.044, 10.194, 11.567], [0.956, 6.766, 5.954], [1.637, 7.137, 11.593], [6.154, 0.969, 7.819], [7.594, 1.298, 5.651], [10.492, 2.656, 8.363], [0.578, 3.699, 7.268], [7.559, 8.71, 10.143], [5.008, 2.562, 10.848], [1.61, 7.271, 9.982], [1.94, 10.226, 10.299], [9.18, 1.547, 5.989], [5.189, 10.0, 9.972], [6.654, 5.392, 6.244], [1.198, 3.745, 11.628], [2.085, 10.106, 11.888], [1.204, 1.643, 8.741], [1.237, 0.63, 12.882], [8.107, 7.085, 12.316], [5.693, 1.285, 11.71], [9.17, 4.661, 11.863], [7.882, 5.614, 7.25], [3.874, 9.891, 6.274], [2.011, 6.292, 8.739], [0.204, 6.695, 12.173], [6.465, 6.239, 9.945], [5.508, 2.968, 6.107], [2.706, 5.897, 11.938], [10.183, 0.298, 5.64], [0.75, 9.684, 6.203], [4.953, 0.424, 5.571], [7.729, 7.294, 9.513], [9.308, 1.839, 7.588], [2.541, 4.472, 11.088], [9.924, 0.097, 9.992], [3.809, 3.509, 11.478], [0.666, 5.363, 5.131], [6.073, 1.426, 6.253], [3.725, 6.947, 6.436], [9.153, 5.271, 6.405], [5.13, 4.514, 8.245], [2.325, 4.863, 9.517], [10.128, 3.503, 11.268], [10.303, 4.247, 5.946], [4.221, 5.457, 5.979], [9.929, 3.386, 9.686], [0.776, 0.11, 9.196], [9.22, 0.214, 13.558], [6.333, 4.736, 9.339], [3.804, 10.355, 7.838], [9.689, 2.138, 12.022], [2.442, 7.147, 5.5], [4.506, 8.368, 6.199], [0.769, 9.697, 7.836], [0.193, 8.203, 5.737], [9.268, 6.262, 11.588], [5.581, 8.75, 12.127], [7.91, 7.113, 7.9], [4.909, 0.551, 8.788], [1.936, 8.544, 12.313], [7.689, 4.542, 8.471], [4.376, 1.899, 9.523], [3.37, 6.848, 8.033], [3.612, 10.481, 12.22], [9.125, 6.558, 10.03], [10.316, 1.338, 13.292], [1.386, 6.646, 22.98], [1.377, 2.644, 21.412], [1.386, 5.17, 21.596], [4.884, 1.392, 22.992], [8.933, 7.911, 15.255], [2.972, 10.181, 18.079], [3.135, 5.496, 23.412], [1.365, 2.47, 19.293], [6.828, 1.318, 19.11], [8.088, 6.498, 17.5], [6.633, 4.056, 21.886], [6.636, 0.244, 23.418], [1.382, 1.389, 22.991], [8.382, 10.423, 21.597], [7.493, 0.811, 16.069], [1.846, 6.149, 18.363], [3.13, 8.766, 19.72], [3.115, 3.747, 19.728], [6.457, 5.159, 18.093], [4.978, 2.418, 19.263], [8.384, 6.645, 22.982], [4.88, 7.893, 21.404], [1.384, 10.424, 21.59], [7.792, 6.289, 15.45], [3.132, 2.686, 23.366], [8.379, 2.646, 21.406], [5.09, 1.143, 17.23], [10.227, 10.441, 17.976], [6.636, 7.935, 23.36], [8.383, 1.394, 22.99], [4.885, 10.42, 21.603], [3.134, 4.054, 21.89], [10.196, 3.79, 19.666], [4.765, 9.047, 17.68], [1.494, 1.051, 17.776], [1.301, 9.027, 17.881], [6.633, 9.307, 21.888], [10.133, 9.31, 21.876], [6.622, 10.25, 17.797], [8.624, 2.807, 15.811], [10.155, 1.223, 19.646], [4.884, 6.64, 22.987], [3.127, 7.938, 23.357], [10.126, 2.69, 23.368], [8.379, 7.895, 21.397], [1.152, 7.697, 19.365], [10.079, 9.078, 19.76], [10.135, 5.501, 23.41], [4.883, 5.169, 21.597], [5.215, 0.255, 14.429], [10.134, 7.941, 23.347], [4.987, 7.781, 19.363], [4.88, 2.642, 21.407], [3.132, 9.306, 21.882], [6.681, 6.617, 19.566], [1.59, 3.573, 17.555], [9.979, 6.6, 19.335], [6.554, 9.142, 19.635], [8.377, 7.742, 19.198], [10.135, 0.246, 23.408], [6.634, 5.494, 23.41], [8.437, 9.36, 17.838], [7.956, 3.755, 17.629], [8.543, 2.535, 19.232], [3.129, 0.244, 23.411], [3.383, 1.15, 19.42], [8.383, 5.173, 21.594], [1.386, 7.895, 21.393], [6.631, 2.687, 23.361], [10.132, 4.058, 21.891], [6.571, 3.807, 19.779], [3.035, 5.25, 15.993], [4.494, 5.652, 14.416], [10.193, 5.125, 17.687], [4.65, 9.247, 15.514], [6.08, 5.531, 16.159], [9.439, 1.88, 17.442], [7.47, 9.293, 13.479], [8.465, 9.715, 15.133], [3.971, 7.846, 14.698], [6.37, 6.847, 13.943], [6.556, 9.0, 16.014], [10.087, 10.29, 15.944], [1.861, 1.856, 15.659], [9.066, 4.756, 15.473], [4.83, 3.7, 17.732], [10.366, 2.312, 14.601], [3.099, 4.845, 17.718], [3.102, 10.253, 16.055], [3.899, 2.703, 14.996], [6.816, 2.984, 14.883], [5.422, 1.846, 15.429], [8.261, 10.456, 11.218], [4.5, 6.137, 18.419]]}, "run_times": ["melt and quench of 2 cells with the learned potential PET-MAD, 64 runs (166 atoms): 2,098 to 5,606 s each on 4 vCPUs (AMD EPYC, Intel Xeon).", "r²SCAN relaxation, 128 runs (166 atoms): 123 to 838 s each on 16 vCPUs (AMD EPYC, Intel Xeon).", "HSE06 single point, 4 runs (166 atoms): 647 to 908 s each on 16 vCPUs (AMD EPYC, Intel Xeon)."]}